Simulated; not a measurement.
{"formula": "YOF", "space_group": "Pnma", "property": "electric field gradients and quadrupole couplings", "method": {"name": "r²SCAN", "program": "dft", "known_error": "In our tests on 74 crystals, 83 quadrupole couplings of various elements lay typically 10% from the measured ones, and within 25% four times in five, though small ones can be far off."}, "notes": ["The gradients are for atoms at rest. Vzz is the tensor's principal value of largest size. A coupling is the size of eQVzz/h, for the isotope's tabulated quadrupole moment Q (Stone, IAEA, INDC(NDS)-0833, 2021).", "The remaining notes are on the crystal's structure and ground state.", "The gap in r²SCAN is typically 20 to 30% too narrow, by our tests."], "caution": "Some of these results are doubtful; see the notes after them.", "structure": {"cell": {"a": 10.961, "b": 3.697, "c": 4.064}, "sites": [["Y", "4c", 0.1014, 0.25, 0.2467], ["O", "4c", 0.0165, 0.25, 0.7449], ["F", "4c", 0.2736, 0.25, 0.5884]], "relaxed_in": "r²SCAN", "starting_structure": "a calculated one from the Alexandria database"}, "values": {"sites": {"Y": {"Vzz_1e21_V_per_m2": 4.2, "asymmetry": 0.92}, "O": {"Vzz_1e21_V_per_m2": -0.68, "asymmetry": 0.25, "Vzz_axis": "towards a neighbouring Y", "isotope": "17O", "quadrupole_coupling_size_MHz": 0.423, "highest_NQR_line_MHz": 0.125}, "F": {"Vzz_1e21_V_per_m2": -3.07, "asymmetry": 0.29}}}, "ground_state": {"method": "r²SCAN", "program": "dft", "energy_above_hull_meV_per_atom": 19, "magnetic_order": "none"}, "notes_on_the_results": {"notes": ["By Löwdin's projections, O's p orbital along the axis of Vzz holds 1.67 electrons, and the two across it 1.68 each on average. These counts move charge from anions to cations, so they compare only between sites with like neighbours, and to about 0.03 electron. In our tests an imbalance of under 0.2 electron followed the gradient poorly.", "Where the asymmetry is near 1, Vzz's sign and axis say little.", "The remaining notes are on the crystal's structure and ground state.", "The crystal lies 19 meV per atom above another structure of this formula, a measured one (COD 2106385) in space group R-3m."]}, "run_times": {"this_property": ["r²SCAN single point with electric field gradients (12 atoms, 240 k-points): 9 s on 4 vCPUs (AMD EPYC).", "r²SCAN single point (12 atoms, 240 k-points): 13 s on 4 vCPUs (AMD EPYC).", "Together these used 88 vCPU-seconds."]}}